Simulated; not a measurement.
{"material": "amorphous B₅₃Mg₃₁Si₁₆ oxynitride with 17% N", "family": "silicate glasses and oxynitrides", "design": {"base": "B", "second": "Mg", "second_percent": 31, "third": "Si", "third_percent": 16, "fourth": null, "fourth_percent": 0, "nitrogen": 17}, "nominal_atomic_percent": {"B": 22.91, "Mg": 13.4, "N": 9.65, "O": 47.12, "Si": 6.92}, "method": "The learned potential PET-MAD-S 1.6 cooled 6 melts of about 103 atoms (starting temperature 3100 to 4000 K) at 85 to 110 K/ps, with its pressure corrected to DFT's, to 45% of their starting temperature, and then to 300 K in a few ps. r²SCAN+rVV10 then relaxed each glass's atoms and volume at 0 K. Springs kept the hot anions from pairing. So fast a quench leaves more disorder than a real glass has, and the composition may really crystallise or unmix. VASP then calculated the cells in r²SCAN+rVV10 at one k-point, without spin. A cell counts as relaxed if no force is over 0.15 eV/Å. A learned potential proposes how the ions follow a strain or a field, and directions in which it slides are pinned. That can leave one cell's modulus a fifth too high. The moduli are Voigt's averages, an upper bound. Neighbours are counted within 1.32 times the cation's usual distance to its three nearest anions, and their means are over the cations. The mean bond length averages each kind of bond's median. The formation energy is from the elements' crystals and molecules, whose runs had their own cutoff and k-meshes, with no correction. The electrons' responses are plain r²SCAN's. The spectrum is of independent electrons on a finer mesh, with the empty bands raised by HSE06's shift. Tauc's line is fitted where α is 30,000 to 200,000 per cm, and no gap is given where it ends well below the cells' lowest transitions. The index is at 633 nm, from ε∞ in a finite field, with that spectrum's dispersion.", "check_against_measurements": {"summary": "Against measurements on dense films and bulk glasses of oxides and oxynitrides, this method's mean error, and its root-mean-square error in a change, were: density 1% low and 5% (45 cases); Young's modulus 18% low and 21% (29 cases); index 1% high and 3% (34 cases); dielectric constant κ 3% low and 37% (76 cases); Tauc gap 13% low and 23% (31 cases, and 1 with no value). Over amorphous materials of all sorts, they were 1% high and 2% for 50 bond lengths, and 1% high and 13% for 53 coordination numbers. No formation energy or thermal conductivity was compared.", "properties": {"density": {"bar": "met", "least_change_taken_as_resolved": "12%"}, "Young's modulus": {"bar": "missed, with an error in a change of 21% (23% among films), against a bar of 11% and 64% for predicting no change", "least_change_taken_as_resolved": "26%"}, "refractive index": {"bar": "missed, with an error in a change of 4.1% among films, against a bar of 3.5% and 19% for predicting no change", "least_change_taken_as_resolved": "7%"}, "dielectric constant κ": {"bar": "missed, with an error in a change of 37% (45% among films), against a bar of 15% and 90% for predicting no change", "least_change_taken_as_resolved": "57%"}, "Tauc gap": {"bar": "missed, with an error in a change of 23%, against a bar of 9% and 39% for predicting no change", "least_change_taken_as_resolved": "26%"}, "mean bond length": {"bar": "missed, with an error in a change of 2.7% among films, against a bar of 2% and 22% for predicting no change", "least_change_taken_as_resolved": "4%"}, "mean coordination number": {"bar": "missed, with an error in a change of 13% (15% among films), against a bar of 10% and 69% for predicting no change", "least_change_taken_as_resolved": "17%"}}}, "density_g_per_cm3": {"mean": 2.388, "standard_error": 0.03, "cells": 6}, "youngs_modulus_gpa": {"mean": 70.325, "standard_error": 4.539, "cells": 5}, "refractive_index": {"mean": 1.615, "standard_error": 0.008, "cells": 4}, "static_dielectric_constant": {"mean": 6.282, "standard_error": 0.325, "cells": 4}, "tauc_gap_ev": {"mean": 5.845, "standard_error": 0.144, "cells": 4}, "mean_coordination": {"mean": 3.765, "standard_error": 0.032, "cells": 6}, "mean_bond_length_angstrom": {"mean": 1.702, "standard_error": 0.008, "cells": 6}, "formation_energy_ev_per_atom": {"mean": -2.41, "standard_error": 0.008, "cells": 6}, "reuss_lower_bound_on_youngs_modulus_gpa": 54.943, "neighbours": {"B": {"N": {"number": 0.754, "median_distance_angstrom": 1.445}, "O": {"number": 2.275, "median_distance_angstrom": 1.383}}, "Mg": {"N": {"number": 0.675, "median_distance_angstrom": 2.139}, "O": {"number": 4.217, "median_distance_angstrom": 2.031}}, "N": {"B": {"number": 1.783, "median_distance_angstrom": 1.445}, "Mg": {"number": 0.933, "median_distance_angstrom": 2.139}, "Si": {"number": 0.65, "median_distance_angstrom": 1.699}}, "O": {"B": {"number": 1.106, "median_distance_angstrom": 1.383}, "Mg": {"number": 1.199, "median_distance_angstrom": 2.031}, "Si": {"number": 0.459, "median_distance_angstrom": 1.631}}, "Si": {"N": {"number": 0.907, "median_distance_angstrom": 1.699}, "O": {"number": 3.116, "median_distance_angstrom": 1.631}}}, "spectrum": {"note": "Near and below the gap it includes the defect states that so fast a quench leaves.", "photon_energy_ev": [4.8, 5.3, 5.8, 6.3, 6.8, 7.3, 7.8, 8.3, 8.8], "epsilon_2": [0.006, 0.01, 0.042, 0.111, 0.265, 0.631, 0.928, 1.269, 1.578]}, "notes_on_the_results": {"remarks": ["Cell 2 gave no elastic constants. They came out unstable, which this method's noise can cause.", "HSE06's highest filled and lowest empty levels at Γ, which may be a defect's, lie 4.22, 5.03, 4.39, 5.00 eV apart in the cells. It puts the six levels on each side of the gap 0.98 eV further apart, on average, than r²SCAN does.", "Tauc's line is fitted to the cells' mean r²SCAN spectrum of independent electrons, raised by that much, where α is 30,000 to 200,000 cm⁻¹. α first reaches 10,000 cm⁻¹ at 6.00 eV and 100,000 cm⁻¹ at 7.15 eV.", "The cells' own indices are 1.606, 1.637, 1.616, 1.601, and those cells' mean density is 2.417 g/cm³."]}, "run_times": ["melt and quench on the learned potential PET-MAD-S 1.6 (with VASP's single points, to correct its pressure), 6 runs (100 to 104 atoms): 6,019 to 6,120 s each on 4 vCPUs (AMD EPYC).", "r²SCAN+rVV10 relaxation in VASP, 6 runs (100 to 104 atoms): 202 to 439 s each on 16 vCPUs (AMD EPYC, Intel Xeon).", "r²SCAN response to a field in VASP, 4 runs (100 to 104 atoms): 467 to 1,201 s each on 16 vCPUs (AMD EPYC, Intel Xeon).", "r²SCAN+rVV10 force constants in VASP, 4 runs (100 to 104 atoms): 409 to 712 s each on 16 vCPUs (AMD EPYC, Intel Xeon).", "r²SCAN+rVV10 elastic constants in VASP, 5 runs (100 to 104 atoms): 511 to 758 s each on 16 vCPUs (AMD EPYC, Intel Xeon).", "HSE06 levels in VASP, 4 runs (100 to 104 atoms): 110 to 130 s each on 16 vCPUs (AMD EPYC).", "r²SCAN optical spectrum in VASP, 4 runs (100 to 104 atoms): 399 to 550 s each on 16 vCPUs (AMD EPYC, Intel Xeon).", "r²SCAN+rVV10 elastic constants in VASP, with no result: 673 s on 16 vCPUs (Intel Xeon)."]}